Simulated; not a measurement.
{"formula": "RbCrP2Se4S3", "space_group": "C2", "property": "magnetic ordering temperature, exchange couplings and magnons", "method": {"name": "r²SCAN+rVV10 fit to collinear orders' energies, with a classical Monte Carlo", "program": "The DFT code and UppASD 6.0.2", "known_error": "On insulators in our tests, it came within a quarter of the measured ordering temperature for 8 of 17, and was mostly too high."}, "notes": ["These values belong to the calculated collinear order, which may well not be the real one, and another order would have others.", "The couplings are from the energies of collinear orders, with the relaxed crystal held. 10 runs were made, in cells of up to 22 atoms. The k-meshes have 18 to 24 points.", "The model leaves out anisotropy, which can hold a collinear order against a small gain.", "The Curie–Weiss temperature is much rougher than an ordering temperature, and can have the wrong sign where couplings compete.", "A coupling's neighbours are the number of such pairs that an atom of its first site has, on average.", "With the same couplings, quantum spins S would have mean-field and Curie–Weiss temperatures (S + 1)/S times as large as these classical ones.", "For Cr, Mn, Fe and Ni, r²SCAN's couplings are about 1.2 to 2.2 times too strong (judging by Alaei et al., arXiv:2504.15764). Classical spins order too low, which partly hides that in the temperature.", "The remaining notes are on the crystal's structure and ground state.", "Without a U, the gap in r²SCAN+rVV10 of a compound with moments on an open d shell can be several times too narrow.", "r²SCAN+rVV10 can choose the wrong magnetic order, or give one to a crystal that really has none."], "caution": "Some of these results are doubtful; see the notes after them.", "values": {"neel_temperature_K": null, "mean_field_temperature_K": null, "curie_weiss_temperature_K": -22, "model_keeps_the_order": false, "magnon_bandwidth_meV": null, "mean_spins_with_what_they_induce_μB": {"Cr": 3.0}, "chief_couplings": [{"pair": "Cr–Cr", "distance_Å": 6.58, "neighbours": 2, "spins": "opposed", "J_meV": 0.29}, {"pair": "Cr–Cr", "distance_Å": 6.62, "neighbours": 4, "spins": "opposed", "J_meV": -1.29}, {"pair": "Cr–Cr", "distance_Å": 8.86, "neighbours": 2, "spins": "parallel", "J_meV": -0.6}]}, "structure": {"cell": {"a": 8.859, "b": 9.838, "c": 6.584, "beta": 99.54}, "sites": [["Rb", "2a", 0, 0, 0], ["Cr", "2b", 0, 0.5749, 0.5], ["P", "4c", 0.1978, 0.2365, 0.5765], ["Se", "4c", 0.1548, 0.6034, 0.2117], ["Se", "4c", 0.1852, 0.7508, 0.6896], ["S", "2b", 0, 0.1088, 0.5], ["S", "4c", 0.148, 0.4073, 0.7211]], "relaxed_in": "r²SCAN+rVV10", "starting_structure": "a calculated one from the Open Quantum Materials Database"}, "ground_state": {"method": "r²SCAN+rVV10", "program": "dft", "energy_above_hull_meV_per_atom": 3, "magnetic_order": "antiferromagnetic"}, "notes_on_the_results": {"notes": ["They are fitted to E = −Σ J e·e over pairs of unit vectors, so a positive J favours parallel spins. There are 4 couplings, out to 8.9 Å, which take in those of longer bonds. Of the couplings, 1 is too small to tell from none, and taken as none. The fit misses the energies by 0.20 meV per spin, where those energies span 5.6 meV per spin. So large a misfit could hide weak couplings that matter, so the results are rough.", "All of one atom's couplings add up to: Cr +3.38 meV. In such a sum each counts as positive where it favours this order. In the model, parallel spins lie 4.6 meV per spin above this order, with the structure held.", "Cooled in UppASD, the model ends in another collinear order, 0.57 meV per spin below this order. That gain is 25.4% of the cooled state's energy. In that state the Cr–Cr pairs at 6.58 Å that are opposed in this order have a mean cosine of +1.00.", "In a classical Monte Carlo (UppASD) the cooled state orders at 9.8 K, against 18 K in mean field. Since that state isn't the collinear order that was calculated, neither of its temperatures is given as a value."]}, "run_times": {"this_property": ["r²SCAN+rVV10 single point, 10 runs (22 atoms, spin-polarised): from 11 s (24 k-points) to 23 s (20 k-points) on 16 vCPUs, summing to 2.8 min.", "UppASD, classical Heisenberg Monte Carlo temperature scan with the model's ground state (2 spins and 8 couplings per cell, supercells of some thousands of spins): 31 s on 16 vCPUs (AMD EPYC).", "Together these used 54 vCPU-minutes."]}}